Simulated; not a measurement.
{"formula": "Cs2SiOS2", "space_group": "P-1", "property": "Bader charges", "method": {"name": "r²SCAN+rVV10, with Bader's analysis of the density", "program": "our DFT code", "known_error": "In our tests on over 100 crystals, our DFT code's and VASP's mean charges of an element differed by 0.01 e in the median, and by about 0.3 e at most, in perchlorates, where our DFT code's match a calculation with all the electrons."}, "notes": ["A Bader charge is not an oxidation state: in a salt it's usually smaller, and in an alloy it also counts how the atoms share the space.", "Our own script averages the atoms' charges, and gives any maximum of the density on a bond between two like atoms of a non-metal or metalloid to those atoms.", "The remaining notes are on the crystal's structure and ground state.", "The gap in r²SCAN+rVV10 is typically 20 to 30% too narrow, by our tests."], "caution": "The crystal's structure or ground state is in some doubt; see the notes after the results.", "values": {"mean_charges_e": {"Cs": 0.83, "Si": 2.99, "O": -1.69, "S": -1.48}, "mean_basin_volumes_Å3": {"Cs": 38.5, "Si": 4.6, "O": 16.5, "S": 39.5}}, "structure": {"cell": {"a": 7.195, "b": 7.504, "c": 9.127, "alpha": 78.89, "beta": 50.29, "gamma": 71.17}, "sites": [["Cs", "2i", 0.1393, 0.1158, 0.1969], ["Cs", "2i", 0.2093, 0.2845, 0.6777], ["Si", "2i", 0.4817, 0.4614, 0.1449], ["O", "2i", 0.3099, 0.4621, 1.0761], ["S", "2i", 0.2979, 0.6627, 0.3547], ["S", "2i", 0.3654, 0.8112, 0.8142]], "relaxed_in": "r²SCAN+rVV10", "starting_structure": "a calculated one from the Open Quantum Materials Database"}, "ground_state": {"method": "r²SCAN+rVV10", "program": "our DFT code", "energy_above_hull_meV_per_atom": 33, "magnetic_order": "none"}, "notes_on_the_results": {"notes": ["The remaining notes are on the crystal's structure and ground state.", "The crystal's relaxation moved far from the starting structure."]}, "run_times": {"this_property": ["Our DFT code, r²SCAN+rVV10 single point with Bader charges (12 atoms, 120 k-points): 29 s on 16 vCPUs (Intel Xeon)."]}}